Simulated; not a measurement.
{"series": "Ions by the loss of X from Mg(OH)X, in the gas", "what_changes": "the ligand X", "about": "These values are gathered from the members' own records, and the series may have further members that aren't given here. A pair of members is compared in the methods that have both. The methods disagree on it if two put it in opposite orders, each by more than any stated margin, and it's otherwise too close to tell if one is within that margin. Signs are counted likewise. A percentage is null where the mean size is within the margin. Agreement between methods doesn't show that they're right.", "quantities": [{"quantity": "the threshold at 0 K of dissociative attachment, with the electron on what is lost, in eV", "methods_and_checks": ["A threshold is the least energy that an electron has to bring for the parts at rest, with no barrier or resonance calculated, and a negative one means that the step gives out energy. Single points in PySCF, in a triple-zeta basis with diffuse functions (quadruple zeta for CCSD(T)), on ωB97X-D3(BJ) structures, with a shared spin–orbit shift and, unless the value is vertical, zero-point energy. A member may never have been made. Each ion has the lowest form that any start reached. Other isomers weren't searched for, and may lie lower. Thresholds of attachment aren't checked against measurements."], "members": [{"member": "e⁻ + Mg(EtCp)(OH) → Mg(OH) + EtCp⁻ (X = EtCp, ethylcyclopentadienyl)", "ωB97M-V": 1.82, "PBE0-D3(BJ)": 1.7, "r²SCAN-D4": 1.68, "B2GP-PLYP-D3(BJ)": 1.72, "CCSD(T)": 1.79}, {"member": "e⁻ + MgH(OH) → Mg(OH) + H⁻ (X = H)", "ωB97M-V": 2.32, "PBE0-D3(BJ)": 2.2, "r²SCAN-D4": 2.15, "B2GP-PLYP-D3(BJ)": 2.35, "CCSD(T)": 2.25}, {"member": "e⁻ + MgMe(OH) → Mg(OH) + CH3⁻ (X = Me)", "ωB97M-V": 2.79, "PBE0-D3(BJ)": 2.66, "r²SCAN-D4": 2.58, "B2GP-PLYP-D3(BJ)": 2.7, "CCSD(T)": 2.69}, {"member": "e⁻ + MgEt(OH) → Mg(OH) + C2H5⁻ (X = Et)", "ωB97M-V": 2.75, "PBE0-D3(BJ)": 2.64, "r²SCAN-D4": 2.53, "B2GP-PLYP-D3(BJ)": 2.68, "CCSD(T)": 2.67}, {"member": "e⁻ + MgF(OH) → Mg(OH) + F⁻ (X = F)", "ωB97M-V": 2.73, "PBE0-D3(BJ)": 2.56, "r²SCAN-D4": 2.62, "B2GP-PLYP-D3(BJ)": 2.63, "CCSD(T)": 2.76}, {"member": "e⁻ + MgCl(OH) → Mg(OH) + Cl⁻ (X = Cl)", "ωB97M-V": 1.29, "PBE0-D3(BJ)": 1.14, "r²SCAN-D4": 1.16, "B2GP-PLYP-D3(BJ)": 1.21, "CCSD(T)": 1.28}, {"member": "e⁻ + MgBr(OH) → Mg(OH) + Br⁻ (X = Br)", "ωB97M-V": 0.96, "PBE0-D3(BJ)": 0.82, "r²SCAN-D4": 0.82, "B2GP-PLYP-D3(BJ)": 0.89, "CCSD(T)": 0.92}, {"member": "e⁻ + MgI(OH) → Mg(OH) + I⁻ (X = I)", "ωB97M-V": 0.54, "PBE0-D3(BJ)": 0.42, "r²SCAN-D4": 0.4, "B2GP-PLYP-D3(BJ)": 0.51, "CCSD(T)": 0.49}, {"member": "e⁻ + Mg(NMe2)(OH) → Mg(OH) + NMe2⁻ (X = NMe2, dimethylamido)", "ωB97M-V": 2.43, "PBE0-D3(BJ)": 2.23, "r²SCAN-D4": 2.14, "B2GP-PLYP-D3(BJ)": 2.38, "CCSD(T)": 2.43}, {"member": "e⁻ + Mg(NEtMe)(OH) → Mg(OH) + NEtMe⁻ (X = NEtMe, ethylmethylamido)", "ωB97M-V": 2.39, "PBE0-D3(BJ)": 2.22, "r²SCAN-D4": 2.14, "B2GP-PLYP-D3(BJ)": 2.33, "CCSD(T)": 2.39}, {"member": "e⁻ + Mg(NEt2)(OH) → Mg(OH) + NEt2⁻ (X = NEt2, diethylamido)", "ωB97M-V": 2.38, "PBE0-D3(BJ)": 2.22, "r²SCAN-D4": 2.12, "B2GP-PLYP-D3(BJ)": 2.32, "CCSD(T)": 2.36}, {"member": "e⁻ + Mg(OH)2 → Mg(OH) + OH⁻ (X = OH, hydroxo)", "ωB97M-V": 3.0, "PBE0-D3(BJ)": 2.83, "r²SCAN-D4": 2.85, "B2GP-PLYP-D3(BJ)": 2.89, "CCSD(T)": 2.96}, {"member": "e⁻ + Mg(OH)(OMe) → Mg(OH) + OCH3⁻ (X = OMe, methoxo)", "ωB97M-V": 2.6, "PBE0-D3(BJ)": 2.38, "r²SCAN-D4": 2.38, "B2GP-PLYP-D3(BJ)": 2.55, "CCSD(T)": 2.62}, {"member": "e⁻ + Mg(OH)(OEt) → Mg(OH) + OEt⁻ (X = OEt, ethoxo)", "ωB97M-V": 2.49, "PBE0-D3(BJ)": 2.28, "r²SCAN-D4": 2.24, "B2GP-PLYP-D3(BJ)": 2.43, "CCSD(T)": 2.5}, {"member": "e⁻ + Mg(OH)(OiPr) → Mg(OH) + OiPr⁻ (X = OiPr, isopropoxo)", "ωB97M-V": 2.41, "PBE0-D3(BJ)": 2.2, "r²SCAN-D4": 2.17, "B2GP-PLYP-D3(BJ)": 2.35, "CCSD(T)": 2.42}, {"member": "e⁻ + Mg(OH)(OtBu) → Mg(OH) + OtBu⁻ (X = OtBu, tert-butoxo)", "ωB97M-V": 2.39, "PBE0-D3(BJ)": 2.2, "r²SCAN-D4": 2.16, "B2GP-PLYP-D3(BJ)": 2.34, "CCSD(T)": 2.4}, {"member": "e⁻ + Mg(OH)(acac) → Mg(OH) + acac⁻ (X = acac, acetylacetonato)", "ωB97M-V": 2.49, "PBE0-D3(BJ)": 2.32, "r²SCAN-D4": 2.33, "B2GP-PLYP-D3(BJ)": 2.44, "CCSD(T)": 2.47}, {"member": "e⁻ + Mg(OH)(hfac) → Mg(OH) + hfac⁻ (X = hfac, hexafluoroacetylacetonato)", "ωB97M-V": 1.41, "PBE0-D3(BJ)": 1.24, "r²SCAN-D4": 1.25, "B2GP-PLYP-D3(BJ)": 1.35}, {"member": "e⁻ + Mg(OH)(Me-amd) → Mg(OH) + Me-amd⁻ (X = Me-amd, N,N'-dimethylacetamidinato)", "ωB97M-V": 2.68, "PBE0-D3(BJ)": 2.56, "r²SCAN-D4": 2.51, "B2GP-PLYP-D3(BJ)": 2.65, "CCSD(T)": 2.67}, {"member": "e⁻ + Mg(OH)(dmap) → Mg(OH) + dmap⁻ (X = dmap, 1-dimethylamino-2-propoxo)", "ωB97M-V": 3.11, "PBE0-D3(BJ)": 2.93, "r²SCAN-D4": 2.87, "B2GP-PLYP-D3(BJ)": 3.11}], "agreement": {"margin": 0.05, "all methods": {"on_each_member's_sign": {"agree": 20, "disagree": 0}, "on_each_pair's_order": {"agree": 161, "disagree": 2, "too_close_to_tell": 27}}, "PBE0-D3(BJ) against ωB97M-V": {"on_each_member's_sign": {"agree": 20, "disagree": 0}, "on_each_pair's_order": {"agree": 170, "disagree": 0, "too_close_to_tell": 20}, "mean_difference": -0.162, "mean_absolute_difference_as_percent_of_the_mean_size": 7.2, "mean_absolute_difference_in_changes_between_members_as_percent_of_their_mean_size": 5.4}, "r²SCAN-D4 against ωB97M-V": {"on_each_member's_sign": {"agree": 20, "disagree": 0}, "on_each_pair's_order": {"agree": 167, "disagree": 0, "too_close_to_tell": 23}, "mean_difference": -0.194, "mean_absolute_difference_as_percent_of_the_mean_size": 8.6, "mean_absolute_difference_in_changes_between_members_as_percent_of_their_mean_size": 8.3}, "B2GP-PLYP-D3(BJ) against ωB97M-V": {"on_each_member's_sign": {"agree": 20, "disagree": 0}, "on_each_pair's_order": {"agree": 168, "disagree": 0, "too_close_to_tell": 22}, "mean_difference": -0.0575, "mean_absolute_difference_as_percent_of_the_mean_size": 2.7, "mean_absolute_difference_in_changes_between_members_as_percent_of_their_mean_size": 5.0}, "CCSD(T) against ωB97M-V": {"on_each_member's_sign": {"agree": 18, "disagree": 0}, "on_each_pair's_order": {"agree": 132, "disagree": 1, "too_close_to_tell": 20}, "mean_difference": -0.0217, "mean_absolute_difference_as_percent_of_the_mean_size": 1.4, "mean_absolute_difference_in_changes_between_members_as_percent_of_their_mean_size": 6.1}}}, {"quantity": "the threshold at 0 K of dissociative ionisation, in eV", "methods_and_checks": ["A threshold is the least energy that an electron has to bring for the parts at rest, with no barrier or resonance calculated, and a negative one means that the step gives out energy. Single points in PySCF, in a triple-zeta basis with diffuse functions (quadruple zeta for CCSD(T)), on ωB97X-D3(BJ) structures, with a shared spin–orbit shift and, unless the value is vertical, zero-point energy. A member may never have been made. Each ion has the lowest form that any start reached. Other isomers weren't searched for, and may lie lower. The check that follows covers only the members that are marked as within it. On 16 measured thresholds of dissociative ionisation (of halomethanes, three hydrides and three carbonyls), ωB97M-V is off by a mean of 0.25 eV (2.1%), which passes the limit of 3% that was set beforehand, as do its trends."], "members": [{"member": "e⁻ + Mg(EtCp)(OH) → Mg(OH)⁺ + EtCp + 2 e⁻ (X = EtCp, ethylcyclopentadienyl)", "ωB97M-V": 10.82, "PBE0-D3(BJ)": 10.85, "r²SCAN-D4": 10.74, "B2GP-PLYP-D3(BJ)": 10.91, "CCSD(T)": 10.9}, {"member": "e⁻ + MgH(OH) → Mg(OH)⁺ + H + 2 e⁻ (X = H)", "ωB97M-V": 10.41, "PBE0-D3(BJ)": 10.33, "r²SCAN-D4": 10.31, "B2GP-PLYP-D3(BJ)": 10.32, "CCSD(T)": 10.35}, {"member": "e⁻ + MgMe(OH) → Mg(OH)⁺ + CH3 + 2 e⁻ (X = Me)", "ωB97M-V": 10.17, "PBE0-D3(BJ)": 10.13, "r²SCAN-D4": 9.93, "B2GP-PLYP-D3(BJ)": 10.11, "CCSD(T)": 10.12}, {"member": "e⁻ + MgEt(OH) → Mg(OH)⁺ + C2H5 + 2 e⁻ (X = Et)", "ωB97M-V": 9.84, "PBE0-D3(BJ)": 9.79, "r²SCAN-D4": 9.57, "B2GP-PLYP-D3(BJ)": 9.81, "CCSD(T)": 9.83}, {"member": "e⁻ + MgF(OH) → Mg(OH)⁺ + F + 2 e⁻ (X = F)", "ωB97M-V": 13.39, "PBE0-D3(BJ)": 13.33, "r²SCAN-D4": 13.39, "B2GP-PLYP-D3(BJ)": 13.44, "CCSD(T)": 13.48}, {"member": "e⁻ + MgCl(OH) → Mg(OH)⁺ + Cl + 2 e⁻ (X = Cl)", "ωB97M-V": 12.2, "PBE0-D3(BJ)": 12.21, "r²SCAN-D4": 12.21, "B2GP-PLYP-D3(BJ)": 12.18, "CCSD(T)": 12.19}, {"member": "e⁻ + MgBr(OH) → Mg(OH)⁺ + Br + 2 e⁻ (X = Br)", "ωB97M-V": 11.51, "PBE0-D3(BJ)": 11.62, "r²SCAN-D4": 11.63, "B2GP-PLYP-D3(BJ)": 11.59, "CCSD(T)": 11.56}, {"member": "e⁻ + MgI(OH) → Mg(OH)⁺ + I + 2 e⁻ (X = I)", "ωB97M-V": 10.79, "PBE0-D3(BJ)": 10.93, "r²SCAN-D4": 10.89, "B2GP-PLYP-D3(BJ)": 10.89, "CCSD(T)": 10.81}, {"member": "e⁻ + Mg(NMe2)(OH) → Mg(OH)⁺ + NMe2 + 2 e⁻ (X = NMe2, dimethylamido)", "ωB97M-V": 10.23, "PBE0-D3(BJ)": 10.18, "r²SCAN-D4": 10.02, "B2GP-PLYP-D3(BJ)": 10.3, "CCSD(T)": 10.33}, {"member": "e⁻ + Mg(NEtMe)(OH) → Mg(OH)⁺ + NEtMe + 2 e⁻ (X = NEtMe, ethylmethylamido)", "ωB97M-V": 10.29, "PBE0-D3(BJ)": 10.25, "r²SCAN-D4": 10.12, "B2GP-PLYP-D3(BJ)": 10.36, "CCSD(T)": 10.4}, {"member": "e⁻ + Mg(NEt2)(OH) → Mg(OH)⁺ + NEt2 + 2 e⁻ (X = NEt2, diethylamido)", "ωB97M-V": 10.37, "PBE0-D3(BJ)": 10.34, "r²SCAN-D4": 10.2, "B2GP-PLYP-D3(BJ)": 10.46, "CCSD(T)": 10.48}, {"member": "e⁻ + Mg(OH)2 → Mg(OH)⁺ + OH + 2 e⁻ (X = OH, hydroxo)", "ωB97M-V": 12.03, "PBE0-D3(BJ)": 11.95, "r²SCAN-D4": 11.95, "B2GP-PLYP-D3(BJ)": 12.09, "CCSD(T)": 12.13}, {"member": "e⁻ + Mg(OH)(OMe) → Mg(OH)⁺ + OCH3 + 2 e⁻ (X = OMe, methoxo)", "ωB97M-V": 11.39, "PBE0-D3(BJ)": 11.3, "r²SCAN-D4": 11.25, "B2GP-PLYP-D3(BJ)": 11.51, "CCSD(T)": 11.55}, {"member": "e⁻ + Mg(OH)(OEt) → Mg(OH)⁺ + OEt + 2 e⁻ (X = OEt, ethoxo)", "note": "OEt keeps 1 imaginary mode, of up to 64i cm⁻¹, which pushing the atoms that way didn't remove.", "ωB97M-V": 11.36, "PBE0-D3(BJ)": 11.28, "r²SCAN-D4": 11.22, "B2GP-PLYP-D3(BJ)": 11.5, "CCSD(T)": 11.54}, {"member": "e⁻ + Mg(OH)(OiPr) → Mg(OH)⁺ + OiPr + 2 e⁻ (X = OiPr, isopropoxo)", "ωB97M-V": 11.46, "PBE0-D3(BJ)": 11.37, "r²SCAN-D4": 11.32, "B2GP-PLYP-D3(BJ)": 11.58, "CCSD(T)": 11.64}, {"member": "e⁻ + Mg(OH)(OtBu) → Mg(OH)⁺ + OtBu + 2 e⁻ (X = OtBu, tert-butoxo)", "ωB97M-V": 11.49, "PBE0-D3(BJ)": 11.4, "r²SCAN-D4": 11.35, "B2GP-PLYP-D3(BJ)": 11.63, "CCSD(T)": 11.67}, {"member": "e⁻ + Mg(OH)(acac) → Mg(OH)⁺ + acac + 2 e⁻ (X = acac, acetylacetonato)", "ωB97M-V": 12.53, "PBE0-D3(BJ)": 12.55, "r²SCAN-D4": 12.52, "B2GP-PLYP-D3(BJ)": 12.72, "CCSD(T)": 12.61}, {"member": "e⁻ + Mg(OH)(hfac) → Mg(OH)⁺ + hfac + 2 e⁻ (X = hfac, hexafluoroacetylacetonato)", "ωB97M-V": 12.74, "PBE0-D3(BJ)": 12.77, "r²SCAN-D4": 12.75, "B2GP-PLYP-D3(BJ)": 12.99}, {"member": "e⁻ + Mg(OH)(Me-amd) → Mg(OH)⁺ + Me-amd + 2 e⁻ (X = Me-amd, N,N'-dimethylacetamidinato)", "ωB97M-V": 11.69, "PBE0-D3(BJ)": 11.67, "r²SCAN-D4": 11.55, "B2GP-PLYP-D3(BJ)": 11.89, "CCSD(T)": 11.81}, {"member": "e⁻ + Mg(OH)(dmap) → Mg(OH)⁺ + dmap + 2 e⁻ (X = dmap, 1-dimethylamino-2-propoxo)", "ωB97M-V": 12.24, "PBE0-D3(BJ)": 12.1, "r²SCAN-D4": 11.91, "B2GP-PLYP-D3(BJ)": 12.46}], "agreement": {"margin": 0.05, "all methods": {"on_each_member's_sign": {"agree": 20, "disagree": 0}, "on_each_pair's_order": {"agree": 176, "disagree": 6, "too_close_to_tell": 8}}, "PBE0-D3(BJ) against ωB97M-V": {"on_each_member's_sign": {"agree": 20, "disagree": 0}, "on_each_pair's_order": {"agree": 181, "disagree": 0, "too_close_to_tell": 9}, "mean_difference": -0.03, "mean_absolute_difference_as_percent_of_the_mean_size": 0.6, "mean_absolute_difference_in_changes_between_members_as_percent_of_their_mean_size": 6.8}, "r²SCAN-D4 against ωB97M-V": {"on_each_member's_sign": {"agree": 20, "disagree": 0}, "on_each_pair's_order": {"agree": 181, "disagree": 1, "too_close_to_tell": 8}, "mean_difference": -0.106, "mean_absolute_difference_as_percent_of_the_mean_size": 1.1, "mean_absolute_difference_in_changes_between_members_as_percent_of_their_mean_size": 11.9}, "B2GP-PLYP-D3(BJ) against ωB97M-V": {"on_each_member's_sign": {"agree": 20, "disagree": 0}, "on_each_pair's_order": {"agree": 181, "disagree": 0, "too_close_to_tell": 9}, "mean_difference": 0.0895, "mean_absolute_difference_as_percent_of_the_mean_size": 1.0, "mean_absolute_difference_in_changes_between_members_as_percent_of_their_mean_size": 9.2}, "CCSD(T) against ωB97M-V": {"on_each_member's_sign": {"agree": 18, "disagree": 0}, "on_each_pair's_order": {"agree": 143, "disagree": 0, "too_close_to_tell": 10}, "mean_difference": 0.0794, "mean_absolute_difference_as_percent_of_the_mean_size": 0.8, "mean_absolute_difference_in_changes_between_members_as_percent_of_their_mean_size": 8.1}}}, {"quantity": "the threshold at 0 K of dissociative attachment, with the electron on what remains, in eV", "methods_and_checks": ["A threshold is the least energy that an electron has to bring for the parts at rest, with no barrier or resonance calculated, and a negative one means that the step gives out energy. Single points in PySCF, in a triple-zeta basis with diffuse functions (quadruple zeta for CCSD(T)), on ωB97X-D3(BJ) structures, with a shared spin–orbit shift and, unless the value is vertical, zero-point energy. A member may never have been made. Each ion has the lowest form that any start reached. Other isomers weren't searched for, and may lie lower. Thresholds of attachment aren't checked against measurements."], "members": [{"member": "e⁻ + Mg(EtCp)(OH) → Mg(OH)⁻ + EtCp (X = EtCp, ethylcyclopentadienyl)", "ωB97M-V": 2.3, "PBE0-D3(BJ)": 2.21, "r²SCAN-D4": 2.25, "B2GP-PLYP-D3(BJ)": 2.4, "CCSD(T)": 2.36}, {"member": "e⁻ + MgH(OH) → Mg(OH)⁻ + H (X = H)", "ωB97M-V": 1.89, "PBE0-D3(BJ)": 1.68, "r²SCAN-D4": 1.83, "B2GP-PLYP-D3(BJ)": 1.81, "CCSD(T)": 1.81}, {"member": "e⁻ + MgMe(OH) → Mg(OH)⁻ + CH3 (X = Me)", "ωB97M-V": 1.66, "PBE0-D3(BJ)": 1.48, "r²SCAN-D4": 1.45, "B2GP-PLYP-D3(BJ)": 1.6, "CCSD(T)": 1.58}, {"member": "e⁻ + MgEt(OH) → Mg(OH)⁻ + C2H5 (X = Et)", "ωB97M-V": 1.32, "PBE0-D3(BJ)": 1.14, "r²SCAN-D4": 1.09, "B2GP-PLYP-D3(BJ)": 1.3, "CCSD(T)": 1.29}, {"member": "e⁻ + MgF(OH) → Mg(OH)⁻ + F (X = F)", "ωB97M-V": 4.88, "PBE0-D3(BJ)": 4.68, "r²SCAN-D4": 4.9, "B2GP-PLYP-D3(BJ)": 4.93, "CCSD(T)": 4.94}, {"member": "e⁻ + MgCl(OH) → Mg(OH)⁻ + Cl (X = Cl)", "ωB97M-V": 3.68, "PBE0-D3(BJ)": 3.56, "r²SCAN-D4": 3.73, "B2GP-PLYP-D3(BJ)": 3.67, "CCSD(T)": 3.64}, {"member": "e⁻ + MgBr(OH) → Mg(OH)⁻ + Br (X = Br)", "ωB97M-V": 2.99, "PBE0-D3(BJ)": 2.97, "r²SCAN-D4": 3.15, "B2GP-PLYP-D3(BJ)": 3.08, "CCSD(T)": 3.02}, {"member": "e⁻ + MgI(OH) → Mg(OH)⁻ + I (X = I)", "ωB97M-V": 2.27, "PBE0-D3(BJ)": 2.28, "r²SCAN-D4": 2.4, "B2GP-PLYP-D3(BJ)": 2.38, "CCSD(T)": 2.27}, {"member": "e⁻ + Mg(NMe2)(OH) → Mg(OH)⁻ + NMe2 (X = NMe2, dimethylamido)", "ωB97M-V": 1.71, "PBE0-D3(BJ)": 1.53, "r²SCAN-D4": 1.54, "B2GP-PLYP-D3(BJ)": 1.79, "CCSD(T)": 1.78}, {"member": "e⁻ + Mg(NEtMe)(OH) → Mg(OH)⁻ + NEtMe (X = NEtMe, ethylmethylamido)", "ωB97M-V": 1.77, "PBE0-D3(BJ)": 1.61, "r²SCAN-D4": 1.64, "B2GP-PLYP-D3(BJ)": 1.85, "CCSD(T)": 1.86}, {"member": "e⁻ + Mg(NEt2)(OH) → Mg(OH)⁻ + NEt2 (X = NEt2, diethylamido)", "ωB97M-V": 1.85, "PBE0-D3(BJ)": 1.69, "r²SCAN-D4": 1.72, "B2GP-PLYP-D3(BJ)": 1.95, "CCSD(T)": 1.94}, {"member": "e⁻ + Mg(OH)2 → Mg(OH)⁻ + OH (X = OH, hydroxo)", "ωB97M-V": 3.51, "PBE0-D3(BJ)": 3.31, "r²SCAN-D4": 3.46, "B2GP-PLYP-D3(BJ)": 3.58, "CCSD(T)": 3.58}, {"member": "e⁻ + Mg(OH)(OMe) → Mg(OH)⁻ + OCH3 (X = OMe, methoxo)", "ωB97M-V": 2.87, "PBE0-D3(BJ)": 2.65, "r²SCAN-D4": 2.76, "B2GP-PLYP-D3(BJ)": 3.0, "CCSD(T)": 3.01}, {"member": "e⁻ + Mg(OH)(OEt) → Mg(OH)⁻ + OEt (X = OEt, ethoxo)", "note": "OEt keeps 1 imaginary mode, of up to 64i cm⁻¹, which pushing the atoms that way didn't remove.", "ωB97M-V": 2.84, "PBE0-D3(BJ)": 2.63, "r²SCAN-D4": 2.74, "B2GP-PLYP-D3(BJ)": 2.99, "CCSD(T)": 3.0}, {"member": "e⁻ + Mg(OH)(OiPr) → Mg(OH)⁻ + OiPr (X = OiPr, isopropoxo)", "ωB97M-V": 2.94, "PBE0-D3(BJ)": 2.72, "r²SCAN-D4": 2.83, "B2GP-PLYP-D3(BJ)": 3.07, "CCSD(T)": 3.09}, {"member": "e⁻ + Mg(OH)(OtBu) → Mg(OH)⁻ + OtBu (X = OtBu, tert-butoxo)", "ωB97M-V": 2.97, "PBE0-D3(BJ)": 2.76, "r²SCAN-D4": 2.86, "B2GP-PLYP-D3(BJ)": 3.12, "CCSD(T)": 3.13}, {"member": "e⁻ + Mg(OH)(acac) → Mg(OH)⁻ + acac (X = acac, acetylacetonato)", "ωB97M-V": 4.01, "PBE0-D3(BJ)": 3.9, "r²SCAN-D4": 4.03, "B2GP-PLYP-D3(BJ)": 4.21, "CCSD(T)": 4.06}, {"member": "e⁻ + Mg(OH)(hfac) → Mg(OH)⁻ + hfac (X = hfac, hexafluoroacetylacetonato)", "ωB97M-V": 4.22, "PBE0-D3(BJ)": 4.13, "r²SCAN-D4": 4.26, "B2GP-PLYP-D3(BJ)": 4.48}, {"member": "e⁻ + Mg(OH)(Me-amd) → Mg(OH)⁻ + Me-amd (X = Me-amd, N,N'-dimethylacetamidinato)", "ωB97M-V": 3.18, "PBE0-D3(BJ)": 3.02, "r²SCAN-D4": 3.07, "B2GP-PLYP-D3(BJ)": 3.38, "CCSD(T)": 3.26}, {"member": "e⁻ + Mg(OH)(dmap) → Mg(OH)⁻ + dmap (X = dmap, 1-dimethylamino-2-propoxo)", "ωB97M-V": 3.72, "PBE0-D3(BJ)": 3.45, "r²SCAN-D4": 3.43, "B2GP-PLYP-D3(BJ)": 3.95}], "agreement": {"margin": 0.05, "all methods": {"on_each_member's_sign": {"agree": 20, "disagree": 0}, "on_each_pair's_order": {"agree": 176, "disagree": 6, "too_close_to_tell": 8}}, "PBE0-D3(BJ) against ωB97M-V": {"on_each_member's_sign": {"agree": 20, "disagree": 0}, "on_each_pair's_order": {"agree": 181, "disagree": 0, "too_close_to_tell": 9}, "mean_difference": -0.159, "mean_absolute_difference_as_percent_of_the_mean_size": 5.7, "mean_absolute_difference_in_changes_between_members_as_percent_of_their_mean_size": 6.8}, "r²SCAN-D4 against ωB97M-V": {"on_each_member's_sign": {"agree": 20, "disagree": 0}, "on_each_pair's_order": {"agree": 180, "disagree": 1, "too_close_to_tell": 9}, "mean_difference": -0.072, "mean_absolute_difference_as_percent_of_the_mean_size": 4.0, "mean_absolute_difference_in_changes_between_members_as_percent_of_their_mean_size": 11.7}, "B2GP-PLYP-D3(BJ) against ωB97M-V": {"on_each_member's_sign": {"agree": 20, "disagree": 0}, "on_each_pair's_order": {"agree": 180, "disagree": 0, "too_close_to_tell": 10}, "mean_difference": 0.098, "mean_absolute_difference_as_percent_of_the_mean_size": 4.1, "mean_absolute_difference_in_changes_between_members_as_percent_of_their_mean_size": 9.2}, "CCSD(T) against ωB97M-V": {"on_each_member's_sign": {"agree": 18, "disagree": 0}, "on_each_pair's_order": {"agree": 142, "disagree": 0, "too_close_to_tell": 11}, "mean_difference": 0.0544, "mean_absolute_difference_as_percent_of_the_mean_size": 3.0, "mean_absolute_difference_in_changes_between_members_as_percent_of_their_mean_size": 8.1}}}]}